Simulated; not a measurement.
{"material": "amorphous Zr₇₆Al₂₄ oxide", "nominal_atomic_percent": {"Al": 8.33, "O": 65.28, "Zr": 26.39}, "how_its_cells_were_made": "The learned potential PET-MAD-S 1.6 cooled 6 melts of about 98 atoms (starting temperature 3400 to 4100 K) at 76 to 240 K/ps, with its pressure corrected to DFT's, to 45% of their starting temperature, and then to 300 K in a few ps. VASP, in r²SCAN+rVV10 without spin, then relaxed each glass's atoms and volume at 0 K. Springs kept the hot anions from pairing. So fast a quench leaves more disorder than a real glass has, and the composition may really crystallise or unmix.", "cell": "Number 1 of 6. One cell's values scatter about the glass's.", "atoms_in_the_cell": {"Al": 8, "O": 64, "Zr": 26}, "structure": {"method": "A learned potential's quench, last relaxed in r²SCAN+rVV10 by our DFT code.", "cubic_cell_side_angstrom": 10.576, "positions_angstrom": {"Al": [[9.65, 5.71, 8.25], [0.66, 9.48, 3.8], [6.23, 7.44, 4.46], [1.7, 1.63, 2.39], [3.82, 4.34, 5.16], [2.84, 1.32, 7.14], [8.51, 6.47, 3.22], [3.37, 9.61, 1.7]], "O": [[5.77, 4.11, 8.89], [8.46, 1.8, 4.26], [5.23, 4.38, 6.17], [2.9, 1.56, 3.66], [5.86, 9.26, 4.87], [9.98, 3.91, 7.94], [2.5, 0.19, 8.67], [9.28, 1.38, 6.96], [8.77, 3.03, 0.34], [6.88, 5.96, 3.59], [0.39, 8.84, 0.06], [8.19, 9.15, 6.73], [0.02, 8.41, 2.52], [4.64, 10.55, 2.53], [0.41, 8.64, 7.33], [4.33, 1.96, 8.13], [4.09, 5.23, 0.59], [8.54, 6.35, 6.98], [0.36, 0.51, 3.04], [3.5, 7.94, 8.16], [9.79, 6.19, 4.41], [3.52, 8.34, 5.63], [4.35, 0.2, 6.55], [2.62, 5.61, 5.57], [7.39, 3.56, 6.69], [9.05, 4.75, 2.6], [5.87, 9.86, 8.55], [5.21, 1.65, 0.27], [2.22, 0.32, 1.19], [2.88, 2.79, 1.43], [5.78, 7.0, 8.81], [1.06, 7.96, 4.98], [8.03, 8.03, 4.3], [2.48, 9.4, 3.41], [0.83, 2.21, 10.16], [4.22, 4.2, 3.46], [6.13, 3.32, 1.93], [0.37, 2.83, 2.55], [0.18, 3.75, 5.24], [10.08, 6.38, 9.89], [2.19, 6.44, 10.06], [5.68, 7.3, 0.94], [1.62, 6.06, 2.84], [8.02, 8.97, 10.06], [5.97, 7.01, 6.19], [3.1, 2.93, 6.06], [0.61, 4.9, 1.0], [8.06, 5.33, 9.15], [4.0, 9.34, 10.57], [2.0, 0.19, 5.81], [10.02, 0.15, 8.78], [5.3, 1.68, 4.52], [4.72, 7.02, 3.54], [2.4, 4.15, 8.69], [0.59, 6.02, 7.23], [9.92, 9.83, 5.06], [6.96, 0.76, 6.47], [2.88, 7.84, 1.57], [7.61, 1.68, 9.14], [9.7, 0.53, 0.67], [1.13, 1.98, 7.42], [7.02, 5.17, 0.73], [8.66, 7.08, 1.47], [8.22, 10.35, 2.71]], "Zr": [[0.97, 7.09, 0.92], [9.31, 1.61, 2.36], [4.59, 2.12, 2.47], [8.99, 2.93, 5.83], [3.86, 10.56, 4.58], [5.47, 5.35, 2.2], [5.55, 2.26, 6.47], [6.55, 5.36, 7.46], [2.36, 4.23, 0.06], [6.59, 3.18, 10.37], [7.72, 10.24, 4.84], [4.48, 0.43, 9.47], [0.32, 4.68, 3.42], [1.47, 4.02, 6.98], [9.58, 7.67, 5.82], [5.07, 8.64, 6.98], [7.18, 7.08, 10.26], [7.85, 10.4, 8.28], [9.74, 2.23, 9.09], [2.8, 7.35, 3.79], [0.3, 0.05, 6.78], [9.13, 5.01, 0.56], [1.07, 0.11, 10.14], [4.02, 7.27, 10.22], [2.0, 7.47, 6.85], [9.17, 9.23, 1.25]]}}, "density": {"method": "The volume that VASP's r²SCAN+rVV10 gave after the learned potential's quench.", "known_error": "It was 4% from the measured density (root mean square) in 45 oxide glasses and dense films.", "g_per_cm3": 5.07}, "thermal_conductivity": {"method": "Calculated by the harmonic theory of Allen and Feldman, in r²SCAN+rVV10 without spin, by our plane-wave PAW DFT code. That relaxed the cell's atoms again at its volume, to 0.003 eV/Å, and found its force constants by perturbation theory, at 500 eV and Γ. They were interpolated to 4×4×4 wavevectors, with the long-ranged forces of the Born charges. A mode's diffusivity sums its couplings to the others by the heat flux, and we gave that sum's delta function a Gaussian's standard deviation of 1.3 meV, which is four spacings of the lower half of the modes. The modes have Bose–Einstein statistics, and the structure is frozen at every temperature. Anharmonicity, the long free paths of sound waves, any electrons' heat and a film's interfaces are left out.", "known_error": "It usually reads low, and it failed its check on films. For about 55 bulk oxide glasses at room temperature, it gave a median 0.8 of the measured value, and 0.65 to 1.1 for eight in ten. About a quarter of those were measured as diffusivities, which we multiplied by our own heat capacities. For 19 oxide and nitride films the median was 0.8 too, but that range was 0.5 to 1.6, and it predicted the changes between one laboratory's films no better than assuming none. In–Zn and In–Ga–Zn oxides read 0.45 to 0.75, and no oxide of Hf or Zr could be checked. Other temperatures are nearly unchecked, and the cold values can be much lower still, as Si₃N₄'s was at 100 K.", "at_300_k_w_per_m_k": 1.01, "along_x_y_and_z_at_300_k_w_per_m_k": [1.01, 1.01, 1.02], "by_temperature_w_per_m_k": {"100 K": 0.455, "150 K": 0.664, "200 K": 0.819, "250 K": 0.931, "300 K": 1.01, "400 K": 1.11, "500 K": 1.17, "600 K": 1.2}}, "dielectric_response": {"method": "Perturbation theory in r²SCAN+rVV10 by our DFT code, on a shifted 2×2×2 mesh, with the ions' part from the harmonic modes at Γ. One soft mode can dominate that part in a cell.", "known_error": "These weren't themselves checked against measurements. In 356 oxide cells both constants were a median 2% above those of a method in VASP, whose static constant erred by about 25% against measured oxides. That one was 1.6 to 1.8 times too high for five of nine films with much La or Zr, and only 0.4 to 0.6 of the four highest measured constants, those of Nb₂O₅, SrTa₂O₆, LaLuO₃ and a bismuth borate.", "electronic_dielectric_constant": 4.37, "static_dielectric_constant": 20.0, "mean_born_charges_e": {"Al": 3.01, "O": -2.42, "Zr": 5.03}}, "notes_on_the_results": {"remarks": ["1 of the 6 melts showed Bragg peaks at first, and ended amorphous only when cooled again, faster."]}, "run_times": ["r²SCAN+rVV10 relaxation, perturbation theory with a field and Allen–Feldman sums in our DFT code (98 atoms): 535 s on 16 vCPUs (AMD EPYC)."]}